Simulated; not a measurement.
{"formula": "Ca3Sn2O7", "space_group": "Cmc2_1", "property": "electronic permittivity and Born charges", "method": {"name": "HSE06 perturbation theory, with the ions held, on the structure from r²SCAN", "program": "dft", "known_error": "In our tests of HSE06 on 19 crystals without moments, the electronic permittivity was typically 2% from the measured one, and at worst 35% too low."}, "notes": ["Those differ slightly, which adds to the error of any difference between the runs, and can by itself fail a check.", "The indices and the reflectance, at normal incidence, hold well below the gap and above the vibrations, and the polarisability is by Clausius and Mossotti's relation. A single permittivity is a mean over directions, and the single index and the reflectance follow from the mean electronic permittivity. The principal indices are listed lowest first, and the birefringence is their spread.", "Tensors have x along a and y in the plane of a and b, and a Born tensor is that of the atom at its site's listed position, with a row for each direction of the field. An element's sites are numbered in the structure's order.", "The structure's stability wasn't tested in HSE06.", "The values leave out spin–orbit coupling.", "The remaining notes are on the crystal's structure and ground state.", "The gap in r²SCAN is typically 20 to 30% too narrow, by our tests."], "caution": "Some of these results are doubtful; see the notes after them.", "structure": {"cell": {"a": 19.661, "b": 5.561, "c": 5.72}, "sites": [["Ca", "4a", 0, 0.2362, 0], ["Ca", "8b", 0.1916, 0.2416, 0.1119], ["Sn", "8b", 0.1003, 0.2512, 0.555], ["O", "4a", 0, 0.3542, 0.5934], ["O", "8b", 0.0783, 0.0521, 0.255], ["O", "8b", 0.1212, 0.4483, 0.8524], ["O", "8b", 0.2003, 0.16, 0.5185]], "relaxed_in": "r²SCAN", "starting_structure": "a calculated one from the Materials Project"}, "values": {"electronic_permittivity": 3.57, "refractive_index": 1.89, "principal_refractive_indices": [1.879, 1.892, 1.894], "birefringence": 0.015, "reflectance_below_the_gap": 0.095, "electronic_polarisability_Å3_per_formula_unit": 17.2, "electronic_permittivity_tensor": [[3.53, 0, 0], [0, 3.59, 0], [0, 0, 3.58]], "born_charges_e": [{"site": "Ca1", "mean": 2.37, "tensor": [[2.24, 0, 0], [0, 2.45, -0.11], [0, -0.17, 2.43]]}, {"site": "Ca2", "mean": 2.38, "tensor": [[2.54, 0.08, -0.1], [-0.03, 2.32, -0.03], [-0.02, -0.08, 2.29]]}, {"site": "Sn", "mean": 4.15, "tensor": [[3.87, -0.24, -0.13], [0.3, 4.26, 0.24], [-0.03, -0.2, 4.31]]}, {"site": "O1", "mean": -2.17, "tensor": [[-2.78, 0, 0], [0, -1.96, 0.07], [0, 0.15, -1.76]]}, {"site": "O2", "mean": -2.22, "tensor": [[-1.78, -0.03, -0.06], [-0.02, -2.38, -0.54], [-0.08, -0.57, -2.52]]}, {"site": "O3", "mean": -2.22, "tensor": [[-1.7, 0, -0.08], [0, -2.47, -0.55], [-0.09, -0.56, -2.51]]}, {"site": "O4", "mean": -2.18, "tensor": [[-2.66, 0.02, -0.06], [0.06, -1.98, 0.08], [-0.06, 0.12, -1.91]]}]}, "ground_state": {"method": "r²SCAN", "program": "dft", "energy_above_hull_meV_per_atom": 25, "magnetic_order": "none"}, "notes_on_the_results": {"notes": ["The field's k-mesh was a little too coarse. So HSE06's response is corrected by two thirds of the change that r²SCAN shows from that mesh to a converged one, since HSE06's electronic permittivity changed by about that share in our tests. Uncorrected, the mean electronic permittivity is 3.56.", "The remaining notes are on the crystal's structure and ground state.", "Learned potentials relaxed some other structures of this formula and put them higher, and DFT didn't calculate them, so one may still be lower."]}, "run_times": {"this_property": ["HSE06 single point (24 atoms, 15 k-points): 34 s on 16 vCPUs (AMD EPYC).", "HSE06 DFPT permittivity and Born charges with their ground state (24 atoms, 15 k-points): 15 min on 16 vCPUs (AMD EPYC).", "r²SCAN DFPT permittivity and Born charges with their ground state (24 atoms, 15 k-points): 69 s on 16 vCPUs (AMD EPYC).", "r²SCAN DFPT permittivity and Born charges with their ground state (24 atoms, 36 k-points, further k-points of its own for the field's response): 44 s on 16 vCPUs (AMD EPYC).", "Together these used 4.7 vCPU-hours."]}}